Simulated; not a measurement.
{"formula": "Tl3Ac2NpS6", "space_group": "C2/m", "property": "magnetic ordering temperature, exchange couplings and magnons", "method": {"name": "r²SCAN+rVV10 fit to collinear orders' energies, with a classical Monte Carlo", "program": "The DFT code and UppASD 6.0.2", "known_error": "Our tests had too few crystals with such spins to give its error."}, "notes": ["These values belong to the calculated collinear order, which may well not be the real one, and another order would have others.", "The couplings are from the energies of collinear orders, with the relaxed crystal held. 10 runs were made, in cells of up to 24 atoms. The k-meshes have 18 to 20 points.", "The Curie–Weiss temperature is much rougher than an ordering temperature, and can have the wrong sign where couplings compete.", "With the same couplings, quantum spins S would have mean-field and Curie–Weiss temperatures (S + 1)/S times as large as these classical ones.", "The remaining notes are on the crystal's structure and ground state.", "A partly filled 5f shell has several states in r²SCAN, and a calculation can end in one that is up to 0.1 eV per atom above the lowest, with another gap and another ranking of the magnetic orders.", "The ground state's moments on neptunium are the spins alone, without the orbital moments that spin–orbit coupling brings. The real moments on neptunium, and their order, may be quite different, or they may vanish.", "r²SCAN puts the filled 5f levels of neptunium too high and the empty ones too low, so the real gap may be much wider than r²SCAN's.", "With spin–orbit coupling a gap in r²SCAN+rVV10 is usually too narrow, so it needn't be nearer the real one than the gap without.", "r²SCAN+rVV10 can choose the wrong magnetic order, or give one to a crystal that really has none."], "caution": "Some of these results are doubtful; see the notes after them.", "values": {"neel_temperature_K": null}, "structure": {"cell": {"a": 7.481, "b": 12.942, "c": 7.742, "beta": 108.73}, "sites": [["Tl", "2a", 0, 0, 0], ["Tl", "4g", 0, 0.3337, 0], ["Ac", "4h", 0, 0.1667, 0.5], ["Np", "2d", 0, 0.5, 0.5], ["S", "4i", 0.2527, 0, 0.7136], ["S", "8j", 0.2289, 0.341, 0.7091]], "relaxed_in": "r²SCAN+rVV10", "starting_structure": "a calculated one from the Alexandria database"}, "ground_state": {"method": "r²SCAN+rVV10", "program": "dft", "energy_above_hull_meV_per_atom": 47, "magnetic_order": "antiferromagnetic"}, "notes_on_the_results": {"notes": ["The fit is too poor for any of the figures below to be given as a value. Such a misfit comes from couplings of more than two spins, from orbitals that are filled differently in different orders, or from longer couplings than could be fitted.", "They are fitted to E = −Σ J e·e over pairs of unit vectors, so a positive J favours parallel spins. There are 4 couplings, out to 8.9 Å, which take in those of longer bonds. Of the couplings, 2 are too small to tell from none, and taken as none. The fit misses the energies by 0.12 meV per spin, where those energies span 1.3 meV per spin. The spins are Np 4.0 μB, by the orders' net moments. Spin–orbit coupling is left out, and the functional describes the f moments of Np badly, so what follows may be far from the truth.", "The chief couplings in meV, each with the first atom's number of such neighbours and how their spins lie: Np–Np −0.30 (4 at 7.48 Å, opposed), −0.28 (2 at 7.48 Å, parallel).", "All of one atom's couplings add up to: Np +0.64 meV. In such a sum each counts as positive where it favours this order. In the model, parallel spins lie 1.2 meV per spin above this order, with the structure held.", "Cooled in UppASD, the model ends in a spiral or canted state, 0.12 meV per spin below this order. That gain is 27.0% of the cooled state's energy. In that state the Np–Np pairs at 7.48 Å that are parallel in this order have a mean cosine of −0.50, and the Np–Np pairs at 7.48 Å that are opposed in this order have a mean cosine of −0.50. The gain is under twice what the fit misses its own energies by, so it doesn't show which state is really lower.", "In a classical Monte Carlo (UppASD) the cooled state orders at 1.0 K, against 3.4 K in mean field. That state isn't the collinear order that was calculated. In one direction its order has next to no stiffness, since its layers or chains are hardly coupled or since couplings cancel, and a lone layer or chain of such spins never quite orders. So the Monte Carlo's figure is only an estimate: the temperature at which the order spreads across the finite sample that was simulated, or across one of its layers. Whether and where the real crystal orders would depend on its anisotropy and on quantum fluctuations, which are left out. The Curie–Weiss temperature is −6.8 K for these classical spins.", "The remaining notes are on the crystal's structure and ground state.", "The spins lie 7.5 Å or more apart and hardly couple, so they would be paramagnetic at all but the lowest temperatures.", "The ground state's band edges weren't searched for again with spin–orbit coupling, so its gap with that may be too wide."]}, "run_times": {"this_property": ["r²SCAN+rVV10 single point, 10 runs (24 atoms, spin-polarised): from 35 s to 2.5 min (both of those: 18 k-points) on 16 vCPUs (Intel Xeon), summing to 16 min.", "UppASD, classical Heisenberg Monte Carlo temperature scan with the model's ground state (2 spins and 6 couplings per cell, supercells of some thousands of spins): 26 s on 16 vCPUs (Intel Xeon).", "Together these used 4.4 vCPU-hours."]}}